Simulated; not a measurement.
{"formula": "C13H15FO2", "space_group": "P-1", "property": "orbital make-up of the electronic states", "method": {"name": "r²SCAN+rVV10, with Löwdin's projections of the states", "program": "our DFT code", "known_error": "In our tests on 61 crystals, our DFT code and VASP agreed within 0.05 eV on a centre and 1 point on a share nine times in ten, but another choice of orbitals often changes a share by 10 to 60% of itself, and typically moves a centre by 0.1 eV, or by 0.3 for an early metal's d and 0.7 for a metal's p."}, "notes": ["Our DFT code projects the states on free atoms' orbitals, made orthogonal by Löwdin's method, and our own script averages over energy, so counts and shares are approximate.", "A shell's centre is the mean energy of the middle 80% of its filled states, over all its element's atoms, and its marks are the means around their 10% and 90% points. Its count includes its share of the bonds, so a formally empty shell has one too.", "What a shell has below the lowest energy that is counted, as in the 2s bands of N, O and F, is left out, so its count can be short.", "Energies are from the valence-band top, and states are counted down to −12 eV. A shell may have gaps between its marks, so its centre is a mean and needn't be a level. Weight in a distant band can pull a mark far out, and the centre too.", "The shares of the highest filled and the lowest empty state are means over any states that are degenerate with them. Those within 0.3 eV can differ, since a flatter band nearby can outweigh that state.", "The rest of the states lies in shells that aren't named, such as most elements' outer s, or in no orbital, as between the atoms.", "The remaining notes are on the crystal's structure and ground state.", "In a crystal of molecules, the gap in r²SCAN+rVV10 was typically 35 to 45% narrower than by G₀W₀ in our tests."], "values": {"filled_shells": {"C 2p": {"electrons_per_atom": 2.8, "centre_eV": -4.47, "lower_mark_eV": -8.8, "upper_mark_eV": -0.9}, "H 1s": {"electrons_per_atom": 0.7, "centre_eV": -4.88, "lower_mark_eV": -9.8, "upper_mark_eV": -1.4}, "O 2p": {"electrons_per_atom": 4.4, "centre_eV": -3.13, "lower_mark_eV": -7.7, "upper_mark_eV": -0.3}, "F 2p": {"electrons_per_atom": 5.3, "centre_eV": -5.43, "lower_mark_eV": -8.7, "upper_mark_eV": -2.7}}, "shares_within_0.3_eV_of_the_valence_band_top_percent": {"C 2p": 63, "O 2p": 24, "H 1s": 8, "F 2p": 4, "the rest": 1}, "shares_within_0.3_eV_of_the_conduction_band_bottom_percent": {"C 2p": 86, "H 1s": 6, "F 2p": 1, "the rest": 7}, "shares_of_the_highest_filled_state_percent": {"C 2p": 83, "F 2p": 10, "H 1s": 5, "O 2p": 1, "the rest": 1}, "shares_of_the_lowest_empty_state_percent": {"C 2p": 84, "H 1s": 8, "the rest": 8}}, "structure": {"cell": {"a": 7.396, "b": 7.805, "c": 9.976, "alpha": 108.73, "beta": 93.46, "gamma": 105.71}, "sites": [["C", "2i", 0.0122, 0.1795, 0.2627], ["C", "2i", -0.0044, 0.7127, 0.2134], ["C", "2i", 0.0291, 0.1955, 0.4186], ["C", "2i", 0.0807, 0.7549, 0.9899], ["C", "2i", 0.113, 0.2851, 0.0613], ["C", "2i", 0.126, 0.7508, 0.1257], ["C", "2i", 0.1568, 0.7477, 0.7504], ["C", "2i", 0.1772, 0.2875, 0.2092], ["C", "2i", 0.1955, 0.3259, 0.8386], ["C", "2i", 0.248, 0.325, 0.9744], ["C", "2i", 0.2385, 0.8021, 0.9061], ["C", "2i", 0.2846, 0.8227, 0.6553], ["C", "2i", 0.4989, 0.7488, 0.4983], ["H", "2i", 0.0306, 0.971, 0.8041], ["H", "2i", 0.0456, 0.7185, 0.3195], ["H", "2i", 0.0994, 0.1023, 0.4457], ["H", "2i", 0.1007, 0.3434, 0.4892], ["H", "2i", 0.1076, 0.5923, 0.7], ["H", "2i", 0.2323, 0.4355, 0.2834], ["H", "2i", 0.2964, 0.2288, 0.2058], ["H", "2i", 0.3026, 0.3545, 0.7723], ["H", "2i", 0.3142, 0.9553, 0.9512], ["H", "2i", 0.3424, 0.7297, 0.9186], ["H", "2i", 0.3972, 0.3548, 1.0143], ["H", "2i", 0.3999, 0.9548, 0.7134], ["H", "2i", 0.3946, 0.1174, 0.4347], ["H", "2i", 0.4298, 0.7722, 0.4085], ["H", "2i", 0.4325, 0.3607, 0.5421], ["O", "2i", 0.1659, 0.8656, 0.5602], ["O", "2i", 0.3635, 0.6828, 0.5803], ["F", "2i", 0.3131, 0.7892, 0.1755]], "relaxed_in": "r²SCAN+rVV10", "starting_structure": "a measured one from the Crystallography Open Database"}, "ground_state": {"method": "r²SCAN+rVV10", "program": "our DFT code", "energy_above_hull_meV_per_atom": 184, "magnetic_order": "none"}, "notes_on_the_results": {"notes": ["The remaining notes are on the crystal's structure and ground state.", "Its volume ends 8% smaller than in the measured structure from which it began. The calculation leaves out thermal and zero-point expansion."]}, "run_times": {"this_property": ["Our DFT code, r²SCAN+rVV10 single point with density of states (62 atoms, 48 k-points, 384-point k-mesh for the density of states): 1.9 min on 16 vCPUs (AMD EPYC)."]}}